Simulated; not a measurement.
{"material": "amorphous Nb₀.₉Hf₀.₁O₂.₁N₀.₂₃ on Si", "family": "amorphous insulators on silicon, germanium and other cubic channels", "design": {"channel": "Si", "host": "Nb", "guest": "Hf", "share": 0.1, "nitrogen": 0.1}, "what": "one cell of amorphous Nb₀.₉Hf₀.₁O₂.₁N₀.₂₃", "formula": "Hf3Nb27N7O63", "method": "Quenched from the melt with the learned potential PET-MAD, which also gave the vibrations, and relaxed with its cell in r²SCAN (our DFT code). The gap with vibrations is from one snapshot, so its difference from the gap at rest is noisy. A gap is at Γ. It passes over one filled level for every 20 anions, and up to as many empty ones that are spread over fewer than ten atoms. The number of empty levels that are passed over is 0 in r²SCAN, 0 in HSE06, and in dielectric-dependent PBE0 0 at rest and 1 in the snapshot. So those four gaps may not all end on the same level. With no empty level passed over in each, and the same filled ones, the gaps would be 3.12, 4.04, 4.65 and 4.24 eV. Our DFT code is version 0.2.0, and VASP is version 6.6.1, in our patched build r10. PET-MAD gives forces in two ways, as the gradient of its energy and by a quicker direct prediction, which needn't agree with it. This cell was quenched with the gradient, and the glasses in the method's own check against measurements with the direct forces. The optical permittivity is from r²SCAN in VASP.", "check_against_measurements": {"summary": "This method failed its check, against internal photoemission from one group on 12 channels and photoemission from seven groups on silicon. Between channels, a change in the insulator's conduction edge over the channel's valence edge was 0.68 eV off (root mean square), where 0.5 was allowed and predicting no change gives 0.70. A change of insulator was 0.69 eV off for electrons, against 0.64, and 0.87 for holes, against 0.92. Without silica, both were about twice as far off as predicting no change. Against internal photoemission, the conduction edges of insulators other than silica lay 0.5 eV too low on silicon, on average, and 0.5 eV too high on germanium. Barriers for holes were 0.7 eV too high on average, and Al₂O₃'s and HfO₂'s on silicon 0.9 to 2.3 eV too high. Nine of the alloy channels weren't compared, SiGe among them. The channel's gap, which the barrier for electrons subtracts, is unchecked, as are the density, the permittivity and the bonds.", "properties": {}}, "caveats": ["By our own rule, a cell is partly crystallised if its cations' strongest Bragg peak is over half a perfect crystal's. Glassy ones have 0.15 to 0.4 of it, and some lie between.", "The hybrid's gaps of these glasses can miss those of real films by about 2 eV either way. Silica's is 9.9 eV against a measured 8.9 (Afanas'ev and Stesmans, 2000)."], "quench_ps": 13.8, "partly_crystallised": false, "density_g_cm3": 4.279, "optical_permittivity_zz": 4.3, "gap_ev": {"r2scan": 3.122, "hse06": 4.041, "dielectric_dependent_pbe0": 4.652, "dielectric_dependent_pbe0_with_vibrations": 4.43}, "cations": {"Hf": {"anions_around": 6.333, "median_bond_angstrom": 2.11}, "Nb": {"anions_around": 5.296, "median_bond_angstrom": 1.952}}, "largest_force_left_ev_angstrom": 0.074, "structure_from_learned_potential": {"lattice_angstrom": [[11.803, 0.0, 0.0], [0.0, 11.803, 0.0], [0.0, 0.0, 11.803]], "sites_fractional": [["Hf", 0.5501, 0.2263, 0.1999], ["O", 0.6919, 0.1277, 0.2896], ["N", 0.0639, 0.4904, 0.3087], ["O", 0.7643, 0.9538, 0.7668], ["Nb", 0.785, 0.3962, 0.6504], ["Nb", 0.461, 0.6335, 0.9419], ["Nb", 0.1849, 0.9406, 0.2116], ["Nb", 0.5999, 0.7398, 0.2139], ["O", 0.2929, 0.125, 0.524], ["O", 0.5425, 0.0575, 0.1485], ["O", 0.118, 0.9482, 0.0411], ["Nb", 0.4391, 0.0661, 0.5393], ["O", 0.4926, 0.2497, 0.0235], ["O", 0.4872, 0.7937, 0.931], ["O", 0.8615, 0.0272, 0.1924], ["Nb", 0.131, 0.6032, 0.9372], ["Nb", 0.9639, 0.128, 0.2585], ["N", 0.8091, 0.489, 0.7827], ["Nb", 0.699, 0.9974, 0.1716], ["O", 0.4632, 0.1171, 0.341], ["O", 0.1851, 0.4803, 0.8522], ["O", 0.4563, 0.9215, 0.4582], ["O", 0.7043, 0.8379, 0.134], ["O", 0.8877, 0.2787, 0.688], ["O", 0.0977, 0.5558, 0.0788], ["Nb", 0.2882, 0.373, 0.7746], ["O", 0.3257, 0.9941, 0.1489], ["O", 0.8286, 0.4549, 0.3293], ["Nb", 0.6015, 0.3388, 0.9692], ["Nb", 0.7432, 0.0895, 0.8709], ["Hf", 0.469, 0.4009, 0.5798], ["O", 0.6997, 0.6058, 0.1763], ["O", 0.9381, 0.6727, 0.4094], ["O", 0.1094, 0.0879, 0.2223], ["Nb", 0.1507, 0.9115, 0.8968], ["Nb", 0.2385, 0.1108, 0.6855], ["O", 0.4352, 0.8011, 0.2263], ["Nb", 0.3323, 0.6788, 0.1603], ["O", 0.9819, 0.3304, 0.4675], ["N", 0.1025, 0.2102, 0.6067], ["Nb", 0.7651, 0.4627, 0.1874], ["O", 0.9876, 0.891, 0.8383], ["O", 0.5067, 0.5682, 0.5918], ["O", 0.51, 0.2233, 0.5412], ["O", 0.6809, 0.2445, 0.8611], ["O", 0.3055, 0.5592, 0.2572], ["Nb", 0.9441, 0.184, 0.5675], ["O", 0.5637, 0.0176, 0.8577], ["O", 0.2102, 0.78, 0.1751], ["N", 0.2547, 0.2243, 0.7987], ["O", 0.1509, 0.9985, 0.7489], ["O", 0.6492, 0.7662, 0.5896], ["Nb", 0.945, 0.8318, 0.4204], ["O", 0.3962, 0.4234, 0.4251], ["O", 0.4263, 0.6162, 0.7926], ["Nb", 0.429, 0.9758, 0.2746], ["Nb", 0.308, 0.3991, 0.2949], ["O", 0.9886, 0.8568, 0.5679], ["O", 0.0431, 0.8873, 0.3118], ["O", 0.8854, 0.1188, 0.8795], ["O", 0.5505, 0.4894, 0.9497], ["N", 0.6729, 0.3383, 0.117], ["O", 0.7201, 0.0478, 0.0226], ["O", 0.4974, 0.644, 0.1192], ["O", 0.0804, 0.5008, 0.5402], ["O", 0.5956, 0.9157, 0.2897], ["Nb", 0.9583, 0.513, 0.4307], ["O", 0.6578, 0.6684, 0.8148], ["Nb", 0.649, 0.194, 0.4391], ["Hf", 0.6292, 0.8712, 0.4595], ["O", 0.8365, 0.4985, 0.547], ["Nb", 0.5538, 0.6848, 0.6874], ["N", 0.3949, 0.0356, 0.6907], ["Nb", 0.1353, 0.3456, 0.5179], ["O", 0.1666, 0.7552, 0.8862], ["O", 0.6012, 0.3127, 0.3472], ["O", 0.6157, 0.7172, 0.364], ["Nb", 0.8241, 0.6336, 0.8228], ["O", 0.8922, 0.4682, 0.1001], ["O", 0.2754, 0.9456, 0.3406], ["Nb", 0.0488, 0.4211, 0.1736], ["O", 0.2769, 0.3896, 0.6152], ["O", 0.1924, 0.3621, 0.1637], ["O", 0.3082, 0.949, 0.9004], ["O", 0.7979, 0.8848, 0.4121], ["O", 0.9177, 0.0474, 0.6377], ["O", 0.6324, 0.3853, 0.6248], ["O", 0.6252, 0.0406, 0.5098], ["Nb", 0.9023, 0.8982, 0.7125], ["O", 0.7777, 0.2416, 0.5114], ["O", 0.8619, 0.734, 0.7072], ["Nb", 0.4513, 0.9233, 0.8286], ["O", 0.4423, 0.3778, 0.7577], ["O", 0.9727, 0.6271, 0.8991], ["N", 0.3103, 0.6269, 0.0052], ["O", 0.4102, 0.3212, 0.2147], ["O", 0.9608, 0.2763, 0.2069], ["O", 0.9468, 0.11, 0.4128], ["O", 0.2079, 0.3045, 0.3858], ["O", 0.4656, 0.8172, 0.704]]}, "structure_after_r2scan": {"lattice_angstrom": [[11.57, -0.301, -0.182], [-0.301, 11.322, -0.031], [-0.182, -0.031, 12.305]], "sites_fractional": [["Hf", 0.5385, 0.2089, 0.1912], ["O", 0.6936, 0.1222, 0.2909], ["N", 0.0547, 0.5037, 0.2718], ["O", 0.7734, 0.9671, 0.7776], ["Nb", 0.7937, 0.4232, 0.5971], ["Nb", 0.4502, 0.6267, 0.9586], ["Nb", 0.1778, 0.9363, 0.2128], ["Nb", 0.5845, 0.724, 0.2439], ["O", 0.3084, 0.1551, 0.5351], ["O", 0.5414, 0.0325, 0.1552], ["O", 0.1182, 0.9368, 0.0445], ["Nb", 0.444, 0.0728, 0.5462], ["O", 0.4809, 0.2225, 0.0267], ["O", 0.4767, 0.7848, 0.9221], ["O", 0.8628, 0.0138, 0.2179], ["Nb", 0.1217, 0.5919, 0.9128], ["Nb", 0.9797, 0.1167, 0.2776], ["N", 0.7675, 0.4954, 0.733], ["Nb", 0.7004, 0.9824, 0.1812], ["O", 0.4704, 0.1162, 0.3405], ["O", 0.1892, 0.4941, 0.8207], ["O", 0.4503, 0.9224, 0.4673], ["O", 0.6983, 0.8124, 0.1634], ["O", 0.895, 0.3112, 0.6665], ["O", 0.0708, 0.5093, 0.0331], ["Nb", 0.34, 0.414, 0.7631], ["O", 0.3257, 0.9886, 0.1624], ["O", 0.8401, 0.4497, 0.3509], ["Nb", 0.5942, 0.323, 0.9794], ["Nb", 0.7555, 0.0861, 0.8939], ["Hf", 0.4765, 0.412, 0.5498], ["O", 0.6619, 0.5754, 0.2275], ["O", 0.9795, 0.6893, 0.4088], ["O", 0.1182, 0.0916, 0.2082], ["Nb", 0.151, 0.919, 0.9037], ["Nb", 0.2527, 0.1412, 0.6998], ["O", 0.4205, 0.7825, 0.2468], ["Nb", 0.3131, 0.6653, 0.162], ["O", 0.0095, 0.3447, 0.4706], ["N", 0.1249, 0.2271, 0.6104], ["Nb", 0.737, 0.4363, 0.2338], ["O", 0.9919, 0.8994, 0.836], ["O", 0.4839, 0.587, 0.5952], ["O", 0.5265, 0.2347, 0.5263], ["O", 0.6846, 0.2363, 0.8808], ["O", 0.3007, 0.5358, 0.2504], ["Nb", 0.9625, 0.2065, 0.5702], ["O", 0.571, 0.0113, 0.868], ["O", 0.1907, 0.7641, 0.1796], ["N", 0.2953, 0.2582, 0.8028], ["O", 0.1625, 0.0291, 0.7708], ["O", 0.6272, 0.7896, 0.617], ["Nb", 0.9568, 0.8467, 0.4354], ["O", 0.3452, 0.3895, 0.4277], ["O", 0.4148, 0.5801, 0.8087], ["Nb", 0.4258, 0.9635, 0.2892], ["Nb", 0.2723, 0.3644, 0.2652], ["O", 0.0048, 0.8765, 0.5763], ["O", 0.0401, 0.9174, 0.3199], ["O", 0.899, 0.132, 0.9098], ["O", 0.5347, 0.4759, 0.9611], ["N", 0.6676, 0.3175, 0.1171], ["O", 0.7296, 0.0234, 0.0374], ["O", 0.4854, 0.6467, 0.119], ["O", 0.148, 0.5091, 0.483], ["O", 0.5941, 0.9049, 0.3066], ["Nb", 0.9982, 0.5174, 0.4172], ["O", 0.6542, 0.6776, 0.82], ["Nb", 0.6545, 0.1986, 0.4264], ["Hf", 0.6266, 0.8662, 0.473], ["O", 0.8943, 0.5356, 0.5457], ["Nb", 0.5324, 0.6912, 0.7028], ["N", 0.4073, 0.0446, 0.6927], ["Nb", 0.1851, 0.343, 0.4989], ["O", 0.1664, 0.7583, 0.8834], ["O", 0.6192, 0.3248, 0.3215], ["O", 0.5924, 0.7055, 0.3921], ["Nb", 0.8114, 0.6357, 0.7946], ["O", 0.8554, 0.4635, 0.1319], ["O", 0.2703, 0.9339, 0.3433], ["Nb", 0.014, 0.4143, 0.1543], ["O", 0.2928, 0.4173, 0.619], ["O", 0.1682, 0.3398, 0.1493], ["O", 0.315, 0.9653, 0.9129], ["O", 0.7992, 0.8705, 0.4365], ["O", 0.9189, 0.0666, 0.6431], ["O", 0.6465, 0.4367, 0.5274], ["O", 0.6303, 0.0487, 0.5073], ["Nb", 0.9062, 0.9149, 0.7115], ["O", 0.7876, 0.254, 0.4969], ["O", 0.8492, 0.7506, 0.6908], ["Nb", 0.4424, 0.9315, 0.83], ["O", 0.4865, 0.3803, 0.712], ["O", 0.9613, 0.6166, 0.8678], ["N", 0.2934, 0.6163, 0.0092], ["O", 0.3963, 0.2975, 0.2133], ["O", 0.9476, 0.2618, 0.2189], ["O", 0.9628, 0.1111, 0.4275], ["O", 0.1734, 0.2672, 0.3582], ["O", 0.4265, 0.8069, 0.7172]]}, "run_times": ["r²SCAN and HSE06 on the channel's crystal in our DFT code (8 atoms): 26 s on 16 vCPUs (Intel Xeon).", "melt and quench of the insulator on the channel with PET-MAD, 10 runs (210 atoms): 904 to 1,670 s each on 16 vCPUs (AMD EPYC).", "r²SCAN relaxation of the stack in our DFT code, 10 runs (210 atoms): 156 to 419 s each on 16 vCPUs (AMD EPYC, Intel Xeon).", "melt, quench and vibrations of the glass with PET-MAD, on its energy's gradient, 6 runs (100 atoms): 3,061 to 3,128 s each on 4 vCPUs (AMD EPYC).", "r²SCAN relaxation of the glass in our DFT code, 5 runs (100 atoms): 207 to 1,436 s each on 16 vCPUs (AMD EPYC, Intel Xeon).", "levels of the glass in our DFT code, once with HSE06 and twice with dielectric-dependent PBE0, 5 runs (100 atoms): 250 to 544 s each on 16 vCPUs (AMD EPYC, Intel Xeon).", "r²SCAN relaxation of the glass in our DFT code, with no result: 332 s on 16 vCPUs (Intel Xeon)."]}